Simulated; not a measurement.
{"material": "amorphous SiO₂/largely crystalline HfO₂ with an oxide layer of 50% Al and 50% Tm", "family": "dipole layers between amorphous silica and largely crystalline hafnia", "design": {"dopant": "Tm", "codopant": "Al", "share": 50}, "added_cations_1e14_per_cm2": {"Al": 3.63, "Tm": 3.63}, "method": "Learned potentials made this structure. NEP89 quenched the two films, and PET-MAD relaxed them, and then, with every mass set to 25 u, melted the middle of the stack at 5000 K, held it at 3200 K for 4.5 ps, cooled it to 1400 K in 9 ps and then to 100 K, and relaxed it. r²SCAN in our DFT code at 500 eV (PAW, Γ point, dipole correction) then relaxed it for up to 12 steps, towards 0.12 eV/Å. Atoms tagged 0 stayed where the potentials put them, and those tagged 2 moved as one body. The undoped stacks' and crystalline oxides' values were calculated beforehand in our DFT code, with the same PAW files. A threshold shift is the vacuum step of a blank, which is the same stack with a layer of HfO₂, less this stack's. The learned potential is poor for open 4f shells, so it melted Lu in place of Tm, and only the DFT relaxation tells the two apart. There Tm is trivalent, with its 4f electrons held in the core, so their levels are left out of the gap.", "check_against_measurements": "This method missed its check: for six elements, differences between mean shifts were 0.32 V off, where 0.25 was allowed and predicting no change gives 0.44. That supports a large change's direction, and not its size. The other quantities are unchecked. Measured with Al alone, in other stacks: +40 mV for each 10¹⁴/cm² (Suarez-Segovia et al., IEEE Electron Device Letters), and +0.12 V for 0.56 nm of its oxide (Zheng et al., IEEE Transactions on Electron Devices, 2022). No measured shift was compared for Tm.", "limits": "There is no silicon channel, gate metal or fixed charge, and the layer was put at the interface by hand. The potentials have no explicit long-range electrostatics. PET-MAD's energies favour large dipoles more than r²SCAN's do, so it probably exaggerates differences between layers. The slab's free faces can set its gap. The melt's height is fixed by an assumed volume for each oxide, which the added thickness mostly repeats.", "note": "This is one small glass. Its step scatters from glass to glass by 0.6 to 1.2 V, depending on the layer, so only the mean of many is a prediction. A state's shares are as our DFT code divides it among the atoms, and another division would give other shares.", "caution": "Some of these results are doubtful; see the notes after them.", "zero_of_the_shifts": "The blank only adds HfO₂ to HfO₂, which should shift nothing, yet its vacuum step lies 0.26 ± 0.05 V from that of the stack with no layer, for an unknown cause. So the zero of these shifts is unsure by about that much, and those from the blank were mostly more negative than the measured ones. This layer's mean shift is negative from the blank and positive from the stack with no layer, so the calculation doesn't show which way it moves a threshold.", "threshold_shift_of_all_cells_V": {"mean": -0.088, "standard_error": 0.086, "cells": 127, "mean_from_the_stack_with_no_layer": 0.173}, "r2SCAN": {"vacuum_step_hafnia_less_silica_eV": -2.074, "slab_gap_eV": 3.659, "highest_filled_state_shares": {"O": 0.95, "Si": 0.05, "Hf": 0.0, "Tm": 0.0, "Al": 0.0}, "lowest_empty_state_shares": {"O": 0.39, "Si": 0.0, "Hf": 0.61, "Tm": 0.0, "Al": 0.0}, "threshold_shift_V": 0.252, "largest_force_left_eV_per_angstrom": 0.103, "dopants": {"Al": {"effective_coordination_number": 3.87, "oxygen_bond_angstrom": 1.765, "share_of_its_oxygens_on_Si": 0.29, "share_of_its_oxygens_on_Hf": 0.5}, "Tm": {"effective_coordination_number": 5.92, "oxygen_bond_angstrom": 2.234, "share_of_its_oxygens_on_Si": 0.37, "share_of_its_oxygens_on_Hf": 0.53}}, "Si_O_Si_bridges": 45, "oxygens_on_one_Si": 7, "O_O_bonds": 0}, "structure_from_the_learned_potentials": {"cell_angstrom": [10.5, 10.5, 29.0], "elements": "O O Si O O O O O O Si Si Si Si O O Si O Si O O O Si Si O O Si O O Si O O O O Si O Si Si O O Si O O O O O O O O Si O O O Si O O O O Si Si Si Si O Si Si O O O O O Si O O Hf O O Hf O Hf Hf O O O Hf Hf O O Hf O Hf O Hf O O O Hf O Hf O O O O O Hf O O O O O O O O O O O O O O O O Hf O O Hf Hf O O O Hf O O Hf Hf O O O Hf O O Hf Hf O Hf Hf Hf Tm O Al O O O Tm O Tm O O O O O O Al Tm Al Al O", "tags": "11001001010010001110111011101010100111100110100101100101011000010011101021212121212121112222221211111221222211121111211111121122221122221221212211111111111111111111", "positions_angstrom": [[1.072, 2.736, 10.694], [3.187, 10.222, 11.707], [0.344, 5.976, 6.352], [9.718, 9.804, 5.54], [4.336, 1.88, 10.535], [4.152, 6.838, 8.039], [7.251, 0.693, 5.424], [8.001, 3.908, 11.535], [0.529, 8.757, 7.659], [7.16, 10.432, 11.461], [0.458, 9.596, 9.031], [3.5, 6.407, 6.612], [5.548, 5.114, 12.091], [6.832, 5.11, 6.902], [0.654, 3.058, 8.083], [5.507, 4.121, 6.77], [6.966, 10.282, 9.892], [9.349, 8.436, 11.571], [7.904, 5.4, 9.323], [6.113, 8.684, 8.044], [4.075, 1.684, 13.284], [5.241, 3.098, 9.818], [8.337, 5.508, 10.926], [4.323, 5.068, 6.155], [10.266, 8.269, 12.873], [2.975, 8.879, 10.814], [2.951, 3.783, 14.986], [5.189, 3.599, 8.278], [0.326, 2.122, 9.371], [5.562, 2.706, 5.898], [8.483, 3.368, 17.336], [8.28, 10.356, 7.628], [7.872, 1.369, 11.884], [6.818, 10.139, 8.311], [4.544, 0.043, 5.508], [0.63, 4.002, 11.696], [2.642, 6.241, 12.553], [5.722, 0.208, 12.189], [9.877, 9.298, 10.23], [5.759, 1.071, 6.062], [3.595, 9.379, 7.659], [6.824, 6.003, 11.7], [6.721, 2.474, 9.837], [9.48, 6.137, 7.281], [4.955, 4.373, 10.769], [8.721, 3.647, 7.632], [3.735, 7.748, 5.65], [1.842, 9.155, 9.751], [0.486, 8.895, 6.025], [9.273, 2.099, 9.814], [8.893, 7.05, 10.974], [1.92, 6.02, 6.829], [4.563, 8.34, 8.463], [0.154, 3.345, 13.161], [1.916, 9.595, 5.58], [4.381, 8.581, 10.045], [0.292, 7.362, 5.455], [4.245, 0.922, 11.862], [8.044, 2.546, 10.727], [8.717, 0.44, 6.156], [3.476, 9.358, 6.03], [0.119, 4.393, 5.873], [10.071, 3.192, 6.867], [9.812, 3.173, 14.552], [9.642, 1.796, 6.155], [0.574, 0.648, 8.655], [2.591, 7.568, 11.652], [1.996, 4.876, 11.962], [10.035, 4.949, 11.029], [8.234, 5.179, 7.769], [8.009, 9.26, 12.092], [5.866, 0.78, 7.658], [6.689, 5.904, 22.049], [6.784, 3.195, 19.325], [4.94, 7.018, 21.758], [6.509, 6.781, 17.918], [6.688, 4.531, 23.521], [4.944, 4.147, 19.45], [1.441, 3.24, 23.149], [10.275, 5.716, 19.861], [3.191, 4.532, 23.52], [6.293, 0.491, 15.347], [8.44, 8.491, 23.145], [5.092, 9.662, 16.154], [1.442, 9.746, 21.562], [1.592, 2.799, 17.892], [1.478, 4.224, 19.456], [0.236, 7.216, 16.047], [3.189, 5.904, 22.046], [3.189, 9.781, 23.521], [10.19, 0.658, 22.045], [10.19, 4.534, 23.522], [3.19, 2.09, 23.576], [6.69, 7.34, 23.574], [1.224, 9.652, 19.444], [1.441, 4.495, 21.565], [10.458, 6.929, 18.037], [1.727, 7.859, 18.773], [5.812, 4.083, 13.309], [3.182, 0.093, 19.731], [4.717, 2.762, 17.931], [8.438, 4.496, 21.566], [8.44, 3.24, 23.148], [7.074, 8.556, 19.012], [10.19, 2.092, 23.573], [3.189, 7.34, 23.571], [4.94, 1.769, 21.758], [10.19, 7.343, 23.573], [6.808, 5.472, 16.112], [1.751, 6.628, 13.876], [3.367, 6.234, 16.011], [8.438, 9.745, 21.561], [10.091, 3.185, 19.347], [10.236, 0.477, 19.937], [5.373, 2.83, 15.49], [4.732, 7.786, 18.831], [8.439, 7.02, 21.757], [5.189, 0.186, 17.856], [6.729, 5.719, 19.845], [8.402, 4.368, 19.402], [3.144, 5.581, 19.811], [6.692, 0.426, 20.002], [10.155, 1.976, 17.634], [6.689, 0.655, 22.048], [1.209, 9.554, 14.855], [3.159, 2.986, 19.845], [10.189, 9.784, 23.514], [1.441, 8.491, 23.145], [4.939, 9.742, 21.564], [1.441, 1.772, 21.758], [8.428, 10.01, 19.388], [3.168, 1.632, 18.259], [4.941, 4.493, 21.563], [6.691, 2.09, 23.574], [6.69, 9.782, 23.52], [4.94, 8.488, 23.147], [1.436, 5.462, 17.764], [8.44, 1.771, 21.757], [3.189, 0.655, 22.049], [3.256, 6.795, 17.888], [1.439, 7.02, 21.756], [5.251, 9.55, 19.519], [10.189, 5.906, 22.049], [4.941, 3.239, 23.147], [6.503, 2.053, 13.771], [1.269, 0.229, 17.697], [3.732, 2.251, 14.932], [8.267, 2.786, 14.534], [8.596, 5.931, 17.822], [6.133, 8.085, 16.445], [1.534, 5.224, 15.539], [9.889, 8.655, 18.898], [6.61, 1.978, 17.203], [0.045, 2.261, 15.692], [8.516, 0.735, 17.799], [4.937, 5.446, 17.888], [9.813, 4.707, 15.259], [4.257, 5.95, 12.855], [3.271, 8.867, 16.723], [0.632, 8.022, 14.37], [4.917, 4.947, 15.171], [8.388, 4.826, 16.304], [2.069, 10.063, 16.191], [3.247, 0.948, 16.05]]}, "structure_after_r2SCAN": {"cell_angstrom": [10.5, 10.5, 29.0], "elements": "O O Si O O O O O O Si Si Si Si O O Si O Si O O O Si Si O O Si O O Si O O O O Si O Si Si O O Si O O O O O O O O Si O O O Si O O O O Si Si Si Si O Si Si O O O O O Si O O Hf O O Hf O Hf Hf O O O Hf Hf O O Hf O Hf O Hf O O O Hf O Hf O O O O O Hf O O O O O O O O O O O O O O O O Hf O O Hf Hf O O O Hf O O Hf Hf O O O Hf O O Hf Hf O Hf Hf Hf Tm O Al O O O Tm O Tm O O O O O O Al Tm Al Al O", "tags": "11001001010010001110111011101010100111100110100101100101011000010011101021212121212121112222221211111221222211121111211111121122221122221221212211111111111111111111", "positions_angstrom": [[1.316, 2.737, 10.587], [3.231, 10.344, 11.72], [0.344, 5.976, 6.352], [9.718, 9.804, 5.54], [4.59, 1.747, 10.403], [4.152, 6.838, 8.039], [7.251, 0.693, 5.424], [8.052, 3.84, 11.637], [0.529, 8.757, 7.659], [7.199, 10.326, 11.455], [0.458, 9.596, 9.031], [3.5, 6.407, 6.612], [5.634, 5.307, 11.917], [6.832, 5.11, 6.902], [0.654, 3.058, 8.083], [5.507, 4.121, 6.77], [7.043, 10.288, 9.877], [9.507, 8.419, 11.64], [8.002, 5.476, 9.321], [6.113, 8.684, 8.044], [4.516, 1.903, 13.069], [5.39, 3.048, 9.766], [8.473, 5.495, 10.9], [4.323, 5.068, 6.155], [10.476, 8.576, 12.896], [2.993, 9.044, 10.763], [3.444, 4.062, 14.854], [5.189, 3.599, 8.278], [0.443, 2.106, 9.359], [5.562, 2.706, 5.898], [9.154, 3.736, 17.216], [8.28, 10.356, 7.628], [7.834, 1.328, 11.825], [6.818, 10.139, 8.311], [4.544, 0.043, 5.508], [0.775, 4.011, 11.504], [2.718, 6.394, 12.294], [5.738, -0.088, 12.128], [9.91, 9.145, 10.192], [5.759, 1.071, 6.062], [3.595, 9.379, 7.659], [6.944, 6.09, 11.457], [6.926, 2.564, 9.691], [9.48, 6.137, 7.281], [5.113, 4.245, 10.805], [8.721, 3.647, 7.632], [3.735, 7.748, 5.65], [1.904, 9.387, 9.693], [0.486, 8.895, 6.025], [9.441, 2.049, 9.938], [9.237, 6.874, 11.37], [1.92, 6.02, 6.829], [4.563, 8.34, 8.463], [0.325, 3.362, 12.964], [1.916, 9.595, 5.58], [4.398, 8.654, 10.034], [0.292, 7.362, 5.455], [4.455, 0.898, 11.796], [8.15, 2.521, 10.698], [8.717, 0.44, 6.156], [3.476, 9.358, 6.03], [0.119, 4.393, 5.873], [10.071, 3.192, 6.867], [10.236, 3.369, 14.468], [9.642, 1.796, 6.155], [0.574, 0.648, 8.655], [2.443, 7.707, 11.437], [2.025, 5.027, 11.774], [10.066, 4.725, 10.744], [8.234, 5.179, 7.769], [8.101, 9.176, 12.054], [5.866, 0.78, 7.658], [7.368, 6.314, 21.758], [7.455, 3.606, 19.25], [5.62, 7.428, 21.468], [7.154, 7.161, 17.641], [7.367, 4.941, 23.231], [5.646, 4.526, 19.183], [2.121, 3.65, 22.859], [10.915, 6.115, 19.63], [3.87, 4.941, 23.229], [6.913, 0.824, 14.978], [9.12, 8.901, 22.854], [5.705, 9.999, 15.761], [2.122, 10.156, 21.272], [2.265, 3.162, 17.625], [2.169, 4.592, 19.196], [0.702, 7.531, 15.894], [3.868, 6.314, 21.756], [3.869, 10.191, 23.23], [10.869, 1.068, 21.754], [10.869, 4.944, 23.231], [3.87, 2.5, 23.285], [7.37, 7.75, 23.283], [1.887, 10.044, 19.17], [2.121, 4.905, 21.275], [11.068, 7.307, 17.878], [2.37, 8.253, 18.53], [6.013, 4.552, 13.293], [3.875, 0.501, 19.42], [5.5, 3.091, 17.706], [9.118, 4.906, 21.276], [9.12, 3.65, 22.858], [7.742, 8.949, 18.662], [10.87, 2.502, 23.283], [3.868, 7.75, 23.281], [5.62, 2.179, 21.468], [10.87, 7.753, 23.282], [7.441, 5.779, 15.923], [2.023, 6.812, 13.709], [3.861, 6.599, 15.767], [9.118, 10.155, 21.27], [10.795, 3.586, 19.162], [10.897, 0.923, 19.611], [5.846, 3.075, 15.271], [5.403, 8.146, 18.591], [9.119, 7.43, 21.467], [5.889, 0.513, 17.48], [7.368, 6.136, 19.556], [9.059, 4.74, 19.16], [3.811, 5.991, 19.558], [7.348, 0.798, 19.712], [10.824, 2.288, 17.531], [7.369, 1.065, 21.758], [1.813, 9.767, 14.638], [3.856, 3.379, 19.544], [10.869, 10.194, 23.224], [2.12, 8.9, 22.855], [5.619, 10.152, 21.274], [2.121, 2.182, 21.468], [9.071, 10.381, 19.104], [3.889, 2.025, 17.952], [5.62, 4.903, 21.273], [7.37, 2.5, 23.284], [7.37, 10.191, 23.23], [5.62, 8.898, 22.857], [2.053, 5.852, 17.569], [9.119, 2.181, 21.467], [3.869, 1.065, 21.759], [3.885, 7.222, 17.63], [2.119, 7.43, 21.466], [5.909, 9.947, 19.188], [10.868, 6.316, 21.759], [5.62, 3.649, 22.856], [6.98, 2.612, 13.489], [1.885, 0.572, 17.427], [4.227, 2.552, 14.673], [8.646, 3.096, 14.672], [9.228, 6.305, 17.601], [6.701, 8.412, 16.14], [2.046, 5.495, 15.4], [10.559, 9.034, 18.755], [7.327, 2.237, 16.733], [0.568, 2.49, 15.54], [9.163, 1.067, 17.507], [5.537, 5.81, 17.576], [10.369, 4.944, 15.034], [4.335, 6.214, 12.372], [3.91, 9.216, 16.507], [1.038, 8.29, 14.242], [5.431, 5.227, 15.26], [9.018, 5.165, 16.14], [2.666, 10.358, 15.944], [3.836, 1.243, 15.798]]}, "notes_on_the_results": {"known_limit": "Where our DFT code holds a lanthanide's 4f shell in the core, it uses pslibrary's PAW files with an added f projector. That projector was set by agreement with VASP, so a repeat in VASP isn't wholly independent. "}, "run_times": ["melt and quench of 2 cells with the learned potential PET-MAD, 64 runs (164 atoms): 3,037 to 5,929 s each on 4 vCPUs (AMD EPYC, Intel Xeon).", "r²SCAN relaxation in our DFT code, 127 runs (164 atoms): 94 to 840 s each on 16 vCPUs (AMD EPYC, Intel Xeon).", "HSE06 single point in our DFT code, 4 runs (164 atoms): 530 to 1,198 s each on 16 vCPUs (AMD EPYC, Intel Xeon)."]}